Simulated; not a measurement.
{"title": "Selective deposition: a molecule's loss from a full layer of SiMe₂(nOct)(NMe₂) [(dimethylamino)dimethyl(octyl)silane] on amorphous SiO₂ with 4.1 OH per nm², by H₂ [hydrogen]", "notation": "A star marks what is bound to the surface. Where an atom or a bond is called the face's, it may be the layer's.", "scope": "Only a few sorts of loss were searched, and “the by-product” is whatever leaves the layer. No other isomer of what leaves was searched.", "series": [{"series": "Selective deposition: a molecule's loss from a layer of SiMe₂(nOct)(NMe₂) [(dimethylamino)dimethyl(octyl)silane] on each surface, by H₂ [hydrogen]", "what_changes": "the surface"}, {"series": "Selective deposition: a molecule's loss from a layer of each inhibitor on amorphous SiO₂ with 4.1 OH per nm², by H₂ [hydrogen]", "what_changes": "the inhibitor"}, {"series": "Selective deposition: a molecule's loss from a layer of SiMe₂(nOct)(NMe₂) [(dimethylamino)dimethyl(octyl)silane] on amorphous SiO₂ with 4.1 OH per nm², by each co-reactant", "what_changes": "the co-reactant"}], "method": {"slab": "The slab was cut from a glass that the learned potential PET-MAD-S 1.6 quenched from the melt, and that r²SCAN+rVV10 relaxed to zero stress. Its lower part is held, and the cut bonds there are capped with H or OH. That potential chose which silanols to condense, and annealed the top, and r²SCAN+rVV10 then chose among several forms. It carries a layer of SiC₁₀H₂₃ from SiMe₂(nOct)(NMe₂), held by Si–O bonds, in place of some of the face's H (SiMe₂(nOct)(NMe₂) + H* → SiC₁₀H₂₃* + C₂H₇N), with 4 in the cell, or 2.8 per nm². Learned potentials proposed that packing, and it's full by our own criterion. For each sort of loss up to three molecules were tried, from the half that the potential finds better held (or the nearest pairs, for a disulfide), and the easiest is given. A weaker one may go sooner, and the last ones later. For this record DFT relaxed all but the 34 held atoms of the slab's 233 (Si₃₃C₄₀H₁₀₀O₆₀), in a periodic cell of 12.05 by 12.04 Å at 91° (1.45 nm²) that is 37.5 Å high.", "dft": "Plane-wave PAW DFT, with a cutoff of 540 eV (around which the plane waves fade out), the Γ point alone, Gaussian smearing of 0.01 eV and a dipole correction. Each gas is one molecule in a box, at the same cutoff. Structures were converged on r²SCAN+rVV10's own forces, to 0.03 eV/Å unless a doubt says otherwise, by our optimiser, in which a learned potential only chooses the next point. Each energy is then a single point with a search for lower electronic states, magnetic ones included. The values in HSE06-D3(BJ), optB88-vdW, rev-vdW-DF2 and ωB97M-V are such single points on r²SCAN+rVV10's structures, and not those methods' own minima or saddles.", "search_for_poses": "The bound state is the lowest unreacted one that the searches for reactions met, so only places near the reacting sites were tried.", "search_for_reactions": "The sorts of reaction were chosen by rule, from the molecule's groups and the face's sites. Each was searched with the potential PET-MAD (PET-MAD-S 1.6, learned from r²SCAN without spin), with D3(BJ) added, from many docked starts at a few sites of each kind, by climbing from half-made bonds and by driving them. DFT followed the likeliest paths of the likeliest sorts, going by their tops and by how firmly their products are held. A product is its own path's, and a lower one may lie at another site. A saddle has a negative curvature in DFT, and was followed down on both sides. No barrier was searched for between the gas, the bound state and a path's own start. A lower path, or another reaction altogether, may exist.", "warnings": "The optimiser's points go through the program's interface for dynamics, which can warn of a trajectory's energy whenever the search jumps to an unrelated structure. A real change of electronic state at a given structure shows against its single point, and is then listed as a doubt.", "states": "All of these are r²SCAN+rVV10's, unless a key names another method. An atom's number is its place in the cell, and a bonded neighbour is any atom within about 1.3 times the sum of the covalent radii, which at a saddle can be a mere contact. Energies count from the surface before the step, with any arriving gas far away. An imaginary wavenumber is from DFT's curvature along a direction that the optimiser's model gave, so its size is a lower limit. A slab's gap and edges are those of the whole thin slab at its k-points, surface states and underside included, so they aren't the material's own. Where a molecule has no bound empty level, its LUMO is a state of its box. The dipole is the whole cell's, and is positive where its positive end is on top. Lists of vibrations hold the other atoms still, and so can give a smaller imaginary one. Positions are those of the molecule and the atoms that hold it, with the vacuum along +z."}, "known_errors": ["This method's transition states missed our check against measurements: r²SCAN+rVV10 put 18 of 19, mostly of small molecules on silicon and metals, lower against the gas than experiments do, and was off by 0.38 eV on average (76% of their mean size, or 3.7 decades in a rate at 250 °C), and rev-vdW-DF2 by 0.30 eV (59%). A second check judged r²SCAN+rVV10's mean errors by pass marks that we fixed beforehand. Its measurements are mostly of small molecules, and its desorptions mostly of weakly bound ones, near 200 K. The 55 free-energy barriers to desorption from metals were 22% off, mostly too high, which passes, but is no better than guessing one value for all (rev-vdW-DF2 was 30% off, mostly too low, and misses). Without Au and Ag r²SCAN+rVV10's error is 32%, which would miss. The 31 on bare oxides and graphite were 18% off, which passes (rev-vdW-DF2 was 29% off, and misses). The 20 prefactors of desorption were 1.5 decades off, mostly too high, which only just passes, but is no better than guessing one value for all. The 16 free-energy barriers to a first reaction on metals were 26% off, mostly too low, which misses (rev-vdW-DF2 was 26% off, mostly too low, and misses). The 14 free-energy barriers to a layer's decomposition on metals were 51% off, mostly too high, which misses, and is no better than guessing one value for all (rev-vdW-DF2 was 50% off, and misses). The worst was four times too high, in a perfect layer that left its fragments no free site, and 3 more layers gave no value. The 10 chances that a precursor reacts at a collision were 4.2 decades off, too high in 8, which misses, and is no better than guessing one value for all (rev-vdW-DF2 was 4.0 decades off, too high in 8, and misses). About half of those references are our estimates from the dose that saturates a face, whereas the calculation is for its best site. The 12 chances that H₂ or CH₄ reacts at a collision with a metal were 1.6 decades off, too high in 12, which passes (rev-vdW-DF2 was 1.0 decades off, too high in 10, and passes). The 43 full layers' densities were 27% off, which misses. On metals the outcome was right for 42 of 43 molecules that react on heating, and 18 of 27 that leave whole, which misses. Another 5 of its slowest cases hadn't ended. No rate was checked for a precursor of Mo, Ru or Hf, on a native oxide, or for any precursor on a layer.", "Outside the rates, energies are electronic ones, extrapolated to no smearing, with no zero-point, thermal or entropy terms and no spin–orbit coupling. They hold for this slab and coverage, and the slab's size wasn't varied for this case.", "The layer is one small, perfect patch, and its neighbours' rearranging adds noise to every energy. A molecule beside a gap, a step or an earlier loss may go much sooner. One that has made further bonds to the face or to its neighbours, which this layer leaves out, may go much later.", "These are calculated steps on ideal slabs, and no forecast of whether or where a film grows, even where the methods agree. A rule that we built on such steps called 22 of 50 published cases of selective deposition rightly (44%), where always saying “no selectivity” gets 25.", "The SiO₂ slab isn't in its lowest form. The values here count from the slab as it was prepared, unless they say otherwise."], "doubts": ["This is one patch of 1.5 nm² of one glass, whose sites differ from each other and from other patches'. It has strained small rings, and hollows about 5 Å deep.", "Some of these results are doubtful; see the notes after them."], "binding": {"reference": "The binding counts from another form of the surface, 0.27 eV below the prepared one in r²SCAN+rVV10, which was met in this search, so that the surface's own rearrangement isn't taken for binding. “The surface alone” below is that form, whose levels and dipole can differ from the prepared one's.", "value": {"quantity": "adsorption energy, which is negative where it binds. With its sign turned it's the barrier to desorption, if none lies in the way of adsorption", "eV": {"r²SCAN+rVV10": -0.05, "HSE06-D3(BJ)": -0.03, "optB88-vdW": -0.07, "rev-vdW-DF2": -0.01, "ωB97M-V": -0.11}, "agreement": "The slab's 5 methods with dispersion agree on the sign, and span 0.10 eV, about a value near zero."}, "held_by": "no bond or hydrogen bond, going by distances", "shortest_distances_Å": {"its H to the face's O": 2.51}, "states": {"the surface alone": {"bonded_neighbours_Å": {"O76": "Si67 1.60, Si69 1.61", "H168": "C167 1.09"}, "bader_charges_e": {"O76": -1.68, "H168": 0.0}, "gap_eV": {"r²SCAN+rVV10": 5.38, "HSE06-D3(BJ)": 6.28}, "band_edges_from_the_vacuum_eV": {"r²SCAN+rVV10": {"highest_filled": -6.46, "lowest_empty": -1.08}, "HSE06-D3(BJ)": {"highest_filled": -7.08, "lowest_empty": -0.8}}, "dipole_e_Å": 0.17}, "the free molecule": {"bonded_neighbours_Å": {"H234": "H235 0.74", "H235": "H234 0.74"}, "bader_charges_e": {"H234": 0.0, "H235": 0.0}, "homo_lumo_gap_eV": {"r²SCAN+rVV10": 10.91, "HSE06-D3(BJ)": 11.49}}, "the bound molecule": {"bonded_neighbours_Å": {"O76": "Si67 1.60, Si69 1.61", "H168": "C167 1.09", "H234": "H235 0.74", "H235": "H234 0.74"}, "bader_charges_e": {"O76": -1.68, "H168": 0.0, "H234": 0.01, "H235": -0.01, "sum over the atoms from the gas": 0.0}, "gap_eV": {"r²SCAN+rVV10": 5.33, "HSE06-D3(BJ)": 6.22}, "dipole_e_Å": 0.12}}, "vibrations": {"method": "r²SCAN+rVV10, harmonic, with imaginary wavenumbers written as negative", "moving_atoms": "H2", "zero_point_energy_less_the_reactants_eV": 0.07, "wavenumbers_per_cm": [4388, 351, 318, 209, 189, 170]}, "positions_Å": "Si67 15.56 -1.77 13.92; Si69 18.16 -0.83 14.34; O76 16.74 -1.33 14.91; C167 13.66 3.55 15.95; H168 14.37 3.06 16.63; H234 15.48 0.54 16.01; H235 14.86 0.94 15.97"}, "reactions": [{"sort": "the group's removal with the co-reactant", "equation": "C₁₀H₂₃Si* + H₂ → C₁₀H₂₄Si + H*", "reacting_bonds": {"where_the_path's_search_began": "with its hydrogen going to an O atom bonded to two Si, for the second molecule that was tried", "bonds_to_form": ["Si98–H234", "H235–O92"], "bonds_to_break": ["H234–H235", "Si98–O92"]}, "outcome": "One saddle was found on the path.", "doubts": ["Some of these results are doubtful; see the notes after them."], "reference": "Its energies count from another form of the surface, 0.27 eV below the prepared one in r²SCAN+rVV10.", "values": [{"quantity": "barrier, from the bound molecule to the highest saddle", "eV": {"r²SCAN+rVV10": 2.45, "HSE06-D3(BJ)": 2.46, "optB88-vdW": 2.47, "rev-vdW-DF2": 2.36, "ωB97M-V": 2.62}, "agreement": "The slab's 5 methods with dispersion span 0.26 eV, or 11% of r²SCAN+rVV10's value."}, {"quantity": "energy of the highest saddle, from the reactants apart", "eV": {"r²SCAN+rVV10": 2.41, "HSE06-D3(BJ)": 2.43, "optB88-vdW": 2.4, "rev-vdW-DF2": 2.35, "ωB97M-V": 2.52}, "agreement": "The slab's 5 methods with dispersion agree on the sign, and span 0.17 eV, or 7% of r²SCAN+rVV10's value."}, {"quantity": "reaction energy with all the products on the surface, from the reactants apart", "eV": {"r²SCAN+rVV10": 0.95, "HSE06-D3(BJ)": 0.84, "optB88-vdW": 0.93, "rev-vdW-DF2": 0.89, "ωB97M-V": 0.97}, "agreement": "The slab's 5 methods with dispersion agree on the sign, and span 0.13 eV, or 14% of r²SCAN+rVV10's value."}, {"quantity": "reaction energy with the by-product in the gas, from the reactants apart", "eV": {"r²SCAN+rVV10": 1.95, "HSE06-D3(BJ)": 1.96, "optB88-vdW": 2.49, "rev-vdW-DF2": 1.89, "ωB97M-V": 2.16}, "agreement": "The slab's 5 methods with dispersion agree on the sign, and span 0.60 eV, or 31% of r²SCAN+rVV10's value."}, {"quantity": "desorption energy of the by-product, which includes the surface's relaxation afterwards, with no barrier searched for", "eV": {"r²SCAN+rVV10": 1.0, "HSE06-D3(BJ)": 1.12, "optB88-vdW": 1.55, "rev-vdW-DF2": 1.01, "ωB97M-V": 1.19}, "agreement": "The slab's 5 methods with dispersion agree on the sign, and span 0.55 eV, or 55% of r²SCAN+rVV10's value."}], "states": [{"state": "the path's start", "is": "a minimum", "energy_eV": -0.05, "lengths_Å": {"Si98–H234": 4.56, "H235–O92": 3.7, "H234–H235": 0.74, "Si98–O92": 1.68}, "bonded_neighbours_Å": {"O92": "Si71 1.61, Si98 1.68", "Si98": "O92 1.68, C99 1.86, C103 1.86, C114 1.87", "H234": "H235 0.74", "H235": "H234 0.74"}, "bader_charges_e": {"O92": -1.69, "Si98": 3.04, "H234": 0.01, "H235": -0.01, "sum over the atoms from the gas": 0.0}, "gap_eV": {"r²SCAN+rVV10": 5.33, "HSE06-D3(BJ)": 6.22}, "dipole_e_Å": 0.12}, {"state": "the saddle", "is": "a saddle", "energy_eV": 2.41, "lengths_Å": {"Si98–H234": 1.74, "H235–O92": 1.22, "H234–H235": 0.98, "Si98–O92": 2.13}, "angles_deg": {"H235–H234–Si98": 83, "O92–Si98–H234": 66, "H234–H235–O92": 149, "Si98–O92–H235": 62}, "imaginary_wavenumber_per_cm": 1069, "bonded_neighbours_Å": {"O92": "H235 1.22, Si71 1.61, Si98 2.13", "Si98": "H234 1.74, H235 1.89, C103 1.86, C99 1.87, C114 1.88, O92 2.13", "H234": "H235 0.98, Si98 1.74", "H235": "H234 0.98, O92 1.22, Si98 1.89"}, "bader_charges_e": {"O92": -1.54, "Si98": 2.92, "H234": -0.53, "H235": 0.45}, "gap_eV": {"r²SCAN+rVV10": 5.03, "HSE06-D3(BJ)": 5.89}, "dipole_e_Å": 0.15}, {"state": "the path's end", "is": "a minimum", "energy_eV": 0.95, "lengths_Å": {"Si98–H234": 1.51, "H235–O92": 0.97, "H234–H235": 1.61, "Si98–O92": 3.28}, "bonded_neighbours_Å": {"O92": "H235 0.97, Si71 1.61", "Si98": "H234 1.51, C99 1.86, C103 1.87, C114 1.87", "H234": "Si98 1.51", "H235": "O92 0.97"}, "bader_charges_e": {"O92": -1.47, "Si98": 2.89, "H234": -0.71, "H235": 0.61}, "gap_eV": {"r²SCAN+rVV10": 5.35, "HSE06-D3(BJ)": 6.26}, "dipole_e_Å": 0.14}, {"state": "the surface after the step", "is": "a minimum", "lengths_Å": {"H235–O92": 0.96}, "bonded_neighbours_Å": {"O92": "H235 0.96, Si71 1.62", "H235": "O92 0.96"}, "bader_charges_e": {"O92": -1.44, "H235": 0.61}, "gap_eV": {"r²SCAN+rVV10": 5.28, "HSE06-D3(BJ)": 6.17}, "band_edges_from_the_vacuum_eV": {"r²SCAN+rVV10": {"highest_filled": -6.5, "lowest_empty": -1.23}, "HSE06-D3(BJ)": {"highest_filled": -7.12, "lowest_empty": -0.96}}, "dipole_e_Å": 0.09}, {"state": "the leaving gas", "is": "a molecule of SiC₁₀H₂₄", "lengths_Å": {"Si98–H234": 1.49}, "bonded_neighbours_Å": {"Si98": "H234 1.49, C103 1.87, C99 1.87, C114 1.88", "H234": "Si98 1.49"}, "bader_charges_e": {"Si98": 2.89, "H234": -0.72}, "homo_lumo_gap_eV": {"r²SCAN+rVV10": 6.75, "HSE06-D3(BJ)": 7.06}}], "vibrations_at_its_top": {"method": "r²SCAN+rVV10, harmonic, with imaginary wavenumbers written as negative", "moving_atoms": "C10H25OSi", "zero_point_energy_less_the_reactants_eV": 0.1, "wavenumbers_per_cm": [3140, 3134, 3108, 3100, 3082, 3079, 3049, 3044, 3035, 3026, 3023, 3009, 3009, 3008, 3003, 3001, 2998, 2994, 2986, 2982, 2975, 2970, 2961, 1980, 1675, 1500, 1494, 1487, 1486, 1476, 1470, 1468, 1465, 1454, 1448, 1439, 1436, 1426, 1396, 1384, 1383, 1369, 1340, 1333, 1330, 1321, 1314, 1292, 1281, 1278, 1260, 1243, 1236, 1202, 1187, 1140, 1132, 1080, 1077, 1072, 1060, 1042, 1028, 1022, 1001, 984, 917, 897, 871, 852, 823, 812, 782, 766, 755, 740, 732, 702, 691, 659, 640, 491, 456, 449, 405, 349, 328, 321, 275, 248, 241, 235, 225, 213, 203, 199, 196, 178, 149, 138, 115, 110, 105, 102, 87, 78, 69, 55, 50, 44, -1063]}, "positions_Å": {"the saddle": "Si71 10.29 0.62 14.50; O92 11.09 0.72 15.90; Si98 11.55 -0.64 17.47; C99 10.31 -1.85 16.78; H100 9.38 -1.42 16.41; H101 10.07 -2.54 17.60; H102 10.73 -2.47 15.98; C103 10.80 0.26 18.92; H104 10.05 0.98 18.61; H105 10.32 -0.49 19.56; H106 11.55 0.78 19.52; C107 20.66 -2.20 22.54; C108 19.76 -2.47 21.35; C109 18.42 -1.74 21.42; C110 17.49 -2.14 20.28; C111 16.21 -1.31 20.20; C112 15.26 -1.83 19.13; C113 13.93 -1.09 19.05; C114 12.98 -1.73 18.03; H115 21.63 -2.70 22.44; H116 20.21 -2.56 23.47; H117 20.85 -1.13 22.66; H118 20.27 -2.17 20.42; H119 19.58 -3.54 21.26; H120 17.94 -1.96 22.38; H121 18.59 -0.66 21.41; H122 18.03 -2.06 19.33; H123 17.23 -3.20 20.39; H124 16.47 -0.27 20.00; H125 15.71 -1.32 21.18; H126 15.75 -1.78 18.15; H127 15.06 -2.90 19.31; H128 14.13 -0.04 18.78; H129 13.46 -1.07 20.04; H130 13.55 -2.02 17.14; H131 12.56 -2.66 18.43; H234 12.83 0.47 17.08; H235 12.20 0.77 16.39", "the surface after the step": "Si71 10.32 0.62 14.47; O92 11.20 0.77 15.82; H235 11.72 0.02 16.10"}, "notes_on_the_results": {"doubts": ["The search met a form of the surface 0.27 eV below the one that it began from, and energies count from the lower. A state that doesn't share that form may be too high by about as much.", "In the saddle the molecule comes within 2.8 Å of its periodic image, so the values are those of a crowded layer."]}}], "rates": {"about": "Rates are by transition-state theory, from each named method's energies on r²SCAN+rVV10's structures, with a value for each temperature. The spread is the range of the methods' logarithms. rev-vdW-DF2 and optB88-vdW are close kin, so their agreement shows little. Gases are ideal, with their translation, rigid rotation, symmetry number and spin. Calculated vibrations are r²SCAN+rVV10's harmonic ones, of the whole molecule and of the surface's light atoms that it engages. A small imaginary one counts as real, and any under 50 cm⁻¹ is raised to that. Every site is taken to cover 0.2 nm², to match the calculated one, to ignore its neighbours and to trap each molecule that strikes it while it's empty. Desorption follows from that by detailed balance. “At once” marks a constant over kT/h, about 10¹³ s⁻¹, where this theory fails and no spread is given. A reaction's rate is how fast an unreacted site is converted for good, if that were its only reaction. A layer's group that leaves as a molecule counts as lost only once it's in the gas. The rate includes the wait for a molecule, so it can't exceed the collisions, and methods that all reach that limit may still differ on the barrier. Tunnelling, other conformers and a weakly bound molecule's free gliding are left out, so the spread isn't the whole error. These are single steps on an ideal face, and not rates of growth.", "celsius": [150, 250, 350, 450], "gas_pressure_Pa": 10, "log10_collisions_with_a_site_per_second": [5.3, 5.2, 5.2, 5.1], "the_whole_molecule": {"vibrations": "calculated", "entropy_of_adsorption_J_per_mol_K_at_250_C_and_1_bar": -87, "desorption": {"log10_rate_constant_per_second": {"r²SCAN+rVV10": ["at once", "at once", "at once", "at once"], "rev-vdW-DF2": ["at once", "at once", "at once", "at once"], "optB88-vdW": ["at once", "at once", "at once", "at once"], "HSE06-D3(BJ)": ["at once", "at once", "at once", "at once"], "ωB97M-V": ["at once", "at once", "at once", "at once"]}}, "log10_share_of_sites_taken_if_it_did_not_react": {"r²SCAN+rVV10": [-8.8, -8.8, -8.7, -8.7], "rev-vdW-DF2": [-9.3, -9.2, -9.1, -9.0], "optB88-vdW": [-8.6, -8.6, -8.6, -8.5], "HSE06-D3(BJ)": [-9.0, -8.9, -8.9, -8.8], "ωB97M-V": [-8.1, -8.2, -8.2, -8.3], "spread": [1.2, 1.0, 0.9, 0.7]}}, "reactions": [{"equation": "C₁₀H₂₃Si* + H₂ → C₁₀H₂₄Si + H*", "vibrations": "calculated", "over_its_transition_state_from_the_bound_molecule": {"log10_prefactor_per_second_at_250_C": 10.9, "arrhenius_activation_energy_eV_at_250_C": {"r²SCAN+rVV10": 2.41, "rev-vdW-DF2": 2.31, "optB88-vdW": 2.42, "HSE06-D3(BJ)": 2.41, "ωB97M-V": 2.58}, "log10_rate_constant_per_second": {"r²SCAN+rVV10": [-17.8, -12.3, -8.6, -5.9], "rev-vdW-DF2": [-16.6, -11.3, -7.8, -5.2], "optB88-vdW": [-17.9, -12.4, -8.7, -6.0], "HSE06-D3(BJ)": [-17.8, -12.3, -8.6, -5.9], "ωB97M-V": [-19.8, -13.9, -9.9, -7.1], "spread": [3.2, 2.6, 2.1, 1.9]}}, "log10_reverse_rate_constant_per_second": {"r²SCAN+rVV10": [-4.6, -1.5, 0.5, 2.0], "rev-vdW-DF2": [-4.7, -1.6, 0.5, 2.0], "optB88-vdW": [-4.7, -1.6, 0.5, 2.0], "HSE06-D3(BJ)": [-6.1, -2.8, -0.5, 1.1], "ωB97M-V": [-5.7, -2.4, -0.2, 1.4], "spread": [1.5, 1.3, 1.0, 0.9]}, "desorption_of_its_by_product": {"log10_prefactor_per_second_at_250_C": 19.3, "arrhenius_activation_energy_eV_at_250_C": {"r²SCAN+rVV10": 0.9, "rev-vdW-DF2": 0.91, "optB88-vdW": 1.46, "HSE06-D3(BJ)": 1.02, "ωB97M-V": 1.09}, "log10_rate_constant_per_second": {"r²SCAN+rVV10": [8.6, 10.7, 12.1, 13.0], "rev-vdW-DF2": [8.5, 10.6, 12.0, 12.9], "optB88-vdW": [2.0, 5.3, 7.6, 9.2], "HSE06-D3(BJ)": [7.2, 9.5, 11.1, 12.2], "ωB97M-V": [6.3, 8.8, 10.5, 11.7], "spread": [6.6, 5.4, 4.5, 3.8]}}, "log10_chance_that_a_colliding_molecule_reacts_before_it_leaves": {"r²SCAN+rVV10": [-31.9, -26.3, -22.5, -19.7], "rev-vdW-DF2": [-31.2, -25.7, -22.0, -19.3], "optB88-vdW": [-31.8, -26.2, -22.4, -19.6], "HSE06-D3(BJ)": [-32.1, -26.5, -22.6, -19.8], "ωB97M-V": [-33.2, -27.3, -23.3, -20.5], "spread": [2.0, 1.6, 1.3, 1.2]}, "log10_rate_per_site_per_second": {"r²SCAN+rVV10": [-26.6, -21.1, -17.3, -14.6], "rev-vdW-DF2": [-26.0, -20.5, -16.8, -14.2], "optB88-vdW": [-26.5, -21.0, -17.2, -14.5], "HSE06-D3(BJ)": [-26.8, -21.2, -17.4, -14.7], "ωB97M-V": [-27.9, -22.1, -18.2, -15.3], "spread": [1.9, 1.6, 1.4, 1.1]}}]}, "notes_on_the_results": {"doubts": ["The layer is crowded, in that its weakest molecule gains 0.5 eV less than a lone one in r²SCAN+rVV10. Any one molecule's loss can relieve that, so a fast loss may only thin the layer."]}, "run_times": ["r²SCAN+rVV10 relaxation, with the learned potential PET-MAD choosing the steps, 5 runs (200 to 235 atoms): 62 to 842 s each on 16 vCPUs (AMD EPYC, Intel Xeon).", "r²SCAN+rVV10 single point, with a search for lower electronic states, 8 runs (200 to 235 atoms): 96 to 374 s each on 16 vCPUs (AMD EPYC, Intel Xeon).", "r²SCAN+rVV10 relaxation of a molecule in the DFT code, with the learned potential PET-MAD choosing the steps (2 atoms): 13 s on 8 vCPUs (AMD EPYC).", "r²SCAN+rVV10 single point of a molecule in the DFT code, with a search for lower electronic states (2 atoms): 18 s on 8 vCPUs (AMD EPYC).", "search for the step's paths with the learned potential PET-MAD and D3(BJ) (235 atoms): 9,074 s on 32 vCPUs (AMD EPYC).", "r²SCAN+rVV10 search for saddles and their ends in the DFT code, with the learned potential PET-MAD choosing the steps (235 atoms): 1,375 s on 16 vCPUs (AMD EPYC).", "r²SCAN+rVV10 relaxation of a molecule in the DFT code, with the learned potential PET-MAD choosing the steps (35 atoms): 164 s on 16 vCPUs (Intel Xeon).", "r²SCAN+rVV10 single point of a molecule in the DFT code, with a search for lower electronic states (35 atoms): 161 s on 16 vCPUs (Intel Xeon).", "anneals by molecular dynamics, and relaxations with a learned potential, and not DFT (200 atoms): 21 s on one shared H100.", "rev-vdW-DF2 single point of a molecule in the DFT code, with a search for lower electronic states (2 atoms): 10 s on 8 vCPUs (AMD EPYC).", "optB88-vdW single point of a molecule in the DFT code, with a search for lower electronic states (2 atoms): 10 s on 8 vCPUs (AMD EPYC).", "HSE06-D3(BJ) single point of a molecule in the DFT code, with a search for lower electronic states (2 atoms): 9 s on 8 vCPUs (AMD EPYC).", "ωB97M-V single point of a molecule in the DFT code, with a search for lower electronic states (2 atoms): 25 s on 8 vCPUs (AMD EPYC).", "rev-vdW-DF2 single point of a molecule in the DFT code, with a search for lower electronic states (35 atoms): 107 s on 16 vCPUs (Intel Xeon).", "optB88-vdW single point of a molecule in the DFT code, with a search for lower electronic states (35 atoms): 40 s on 16 vCPUs (Intel Xeon).", "HSE06-D3(BJ) single point of a molecule in the DFT code, with a search for lower electronic states (35 atoms): 86 s on 16 vCPUs (AMD EPYC).", "ωB97M-V single point of a molecule in the DFT code, with a search for lower electronic states (35 atoms): 403 s on 16 vCPUs (Intel Xeon).", "rev-vdW-DF2 single point, with a search for lower electronic states (233 atoms): 196 s on 16 vCPUs (Intel Xeon).", "optB88-vdW single point, with a search for lower electronic states (233 atoms): 220 s on 16 vCPUs (Intel Xeon).", "HSE06-D3(BJ) single point, with a search for lower electronic states (233 atoms): 762 s on 16 vCPUs (Intel Xeon).", "ωB97M-V single point, with a search for lower electronic states (233 atoms): 3,446 s on 16 vCPUs (Intel Xeon).", "rev-vdW-DF2 single points on 4 structures in the DFT code, with a search for lower electronic states (235 atoms): 650 s on 16 vCPUs (Intel Xeon).", "optB88-vdW single points on 4 structures in the DFT code, with a search for lower electronic states (235 atoms): 722 s on 16 vCPUs (Intel Xeon).", "HSE06-D3(BJ) single points on 4 structures in the DFT code, with a search for lower electronic states (235 atoms): 3,366 s on 16 vCPUs (Intel Xeon).", "ωB97M-V single points on 4 structures in the DFT code, with a search for lower electronic states (235 atoms): 11,579 s on 16 vCPUs (Intel Xeon).", "r²SCAN+rVV10 force constants by finite differences in the DFT code, 12 runs (35 to 235 atoms): 190 to 4,445 s each on 16 vCPUs (AMD EPYC, Intel Xeon).", "r²SCAN+rVV10 force constants by finite differences in the DFT code (2 atoms): 25 s on 8 vCPUs (AMD EPYC)."]}